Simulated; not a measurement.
{"formula": "CsLiPtCl6", "space_group": "P312", "property": "Bader charges", "method": {"name": "r²SCAN+rVV10, with Bader's analysis of the density", "program": "our DFT code", "known_error": "In our tests on over 100 crystals, our DFT code's and VASP's mean charges of an element differed by 0.01 e in the median, and by about 0.3 e at most, in perchlorates, where our DFT code's match a calculation with all the electrons."}, "notes": ["A Bader charge is not an oxidation state: in a salt it's usually smaller, and in an alloy it also counts how the atoms share the space.", "Our own script averages the atoms' charges, and gives any maximum of the density on a bond between two like atoms of a non-metal or metalloid to those atoms.", "The values leave out spin–orbit coupling.", "The remaining notes are on the crystal's structure and ground state.", "In our tests on compounds of Rh, Ir, Pd, Pt or Au with oxygen or a halogen, the gap in r²SCAN+rVV10 was typically 30 to 50% narrower than HSE06's, which may itself be too wide.", "With spin–orbit coupling a gap in r²SCAN+rVV10 is usually too narrow, so it needn't be nearer the real one than the gap without."], "structure": {"cell": {"a": 6.278, "c": 7.789}, "sites": [["Cs", "1a", 0, 0, 0], ["Li", "1d", "1/3", "2/3", 0.5], ["Pt", "1f", "2/3", "1/3", 0.5], ["Cl", "6l", 0.3715, 0.0232, 0.6729]], "relaxed_in": "r²SCAN+rVV10", "starting_structure": "a calculated one from the Alexandria database"}, "values": {"mean_charges_e": {"Cs": 0.9, "Li": 0.91, "Pt": 1.1, "Cl": -0.48}, "mean_basin_volumes_Å3": {"Cs": 38.5, "Li": 3.5, "Pt": 14.2, "Cl": 30.1}}, "ground_state": {"method": "r²SCAN+rVV10", "program": "our DFT code", "energy_above_hull_meV_per_atom": 78, "magnetic_order": "none"}, "notes_on_the_results": {"notes": ["The basins leave out 11% of the cell, where the density is under 0.001 electrons per bohr³."]}, "run_times": {"this_property": ["Our DFT code, r²SCAN+rVV10 single point with Bader charges (9 atoms, 180 k-points): 27 s on 4 vCPUs (Intel Xeon)."]}}